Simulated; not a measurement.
{"formula": "Mg2Pt9Cu", "space_group": "P4/mmm", "property": "plasma frequency and Fermi velocity", "method": {"name": "r²SCAN", "program": "The DFT code and BoltzTraP2 26.3.1", "known_error": "In our tests on 28 metals, its plasma frequencies missed the measured ones by 13% in the median and were mostly too high, most of all in the magnets Fe and FeSn, at 1.7 and 2.6 times the measured."}, "notes": ["BoltzTraP2 interpolated the bands from 5100 irreducible k-points. The sums over the Fermi surface are at 300 K, without spin–orbit coupling. The plasma frequency is Drude's, unscreened. All electrons are taken to have one mean free path λ, which isn't calculated. Correlations that make electrons heavier are left out."], "structure": {"cell": {"a": 3.907, "c": 11.729}, "sites": [["Mg", "2g", 0, 0, 0.3312], ["Pt", "1c", 0.5, 0.5, 0], ["Pt", "2e", 0, 0.5, 0.5], ["Pt", "2h", 0.5, 0.5, 0.3318], ["Pt", "4i", 0, 0.5, 0.1628], ["Cu", "1a", 0, 0, 0]], "relaxed_in": "r²SCAN", "starting_structure": "a calculated one from the Alexandria database"}, "values": {"plasma_frequency_eV": 5.56, "rms_fermi_velocity_1e5_m_per_s": 4.46, "resistivity_times_mean_free_path_1e-16_ohm_m2": 7.95, "lowest_plasma_frequency_eV": 5.16, "highest_plasma_frequency_eV": 5.75, "resistivity_times_mean_free_path_along_best_axis_1e-16_ohm_m2": 7.51, "resistivity_times_mean_free_path_along_worst_axis_1e-16_ohm_m2": 9.01}, "ground_state": {"method": "r²SCAN", "program": "dft", "energy_above_hull_meV_per_atom": 0, "magnetic_order": "none"}, "notes_on_the_results": {"notes": ["The plasma frequency is 5.75 eV in the ab plane and 5.16 along c, with a root mean square of 5.56. On their own k-mesh, these sums have 0.89 states per eV and atom at the Fermi level.", "The resistivity times λ is 7.51 × 10⁻¹⁶ Ω m² in the ab plane and 9.01 along c, with a harmonic mean of 7.95."]}, "run_times": {"this_property": ["r²SCAN single point with band energies (12 atoms, 256 k-points, bands at 56 k-points): 32 s on 4 vCPUs (AMD EPYC).", "r²SCAN single point with band energies, 17 runs (12 atoms, 256 k-points): from 8 s (bands at 126 k-points) to 36 s (bands at 850 k-points) on 16 vCPUs (AMD EPYC), summing to 7.3 min.", "BoltzTraP2, band interpolation and Boltzmann transport, 5 runs (12 atoms): from 4 s (12 bands, 56 irreducible k-points) to 27 s (11 bands, 1,836 irreducible k-points) on 4 vCPUs (AMD EPYC), summing to 55 s.", "BoltzTraP2, band interpolation and Boltzmann transport (12 atoms, 12 bands, 5,100 irreducible k-points): 1.8 min on 32 vCPUs (Intel Xeon).", "Together these used 3.0 vCPU-hours."]}}